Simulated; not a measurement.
{"title": "A matched pair for the selective deposition of Mo: Mo(CO)₆, with aniline as the inhibitor, on W(110) and on Si₃N₄", "precursor": "Mo(CO)₆ [hexacarbonylmolybdenum]", "inhibitor": "aniline", "co-reactant": "H₂ [hydrogen]", "series": ["Selective deposition: each precursor, after aniline, on two surfaces. The first is bare W(110), and the second is amorphous Si₃N₄ with 4.3 NH₂ and 4.3 NH per nm²", "Selective deposition: Mo(CO)₆ [hexacarbonylmolybdenum], after each inhibitor, on two surfaces. The first is bare W(110), and the second is amorphous Si₃N₄ with 4.3 NH₂ and 4.3 NH per nm²"], "method": "Plane-wave PAW DFT, on periodic slabs. Learned potentials quenched any glass and proposed the poses and paths, and r²SCAN+rVV10 refined the lowest, so it gives the structures, bond lengths and charges. The other functionals' energies are single points on those structures, with hybrids only where the slab has a gap. A lower pose or path may exist, and only a few sorts of first reaction were searched. On a layer those were up to three sorts at what is left of the surface, and one attack on the inhibitor.", "known_errors": "Such calculations failed our test of whether they predict a measured selectivity. A kinetic rule, which we fixed beforehand, turned their energies into a call of growth on one surface, on the other, or with no selectivity. It was right for 22 of 50 published cases (44%), where always saying “no selectivity” is right for 25. Of the 25 selective cases it got 6 and had 3 backwards, and it called 9 of the other 25 selective. Where all the functionals agreed it was right for 19 of 38. On 24 further cases it got 11, as does that same guess. This tests the slabs, the energies and that rule together, and says nothing of any one energy's accuracy. The simpler comparisons of rates that are given here weren't tested themselves, and neither they nor the methods' agreement should be read as a forecast of whether or where a film grows. Each surface is one small, ideal patch, which is taken to stay as it is. A rate is that of the most reactive site that was found, however scarce, so a face with few such sites can seem as reactive as one with many. Steps, grain boundaries, dirt, later reactions, the precursor's decomposition in the gas and the growth of nuclei are left out, so a ratio of first steps' rates isn't a film's selectivity. This method's transition states missed our check against measurements: r²SCAN+rVV10 put 18 of 19, mostly of small molecules on silicon and metals, lower against the gas than experiments do, and was off by 0.38 eV on average (76% of their mean size, or 3.7 decades in a rate at 250 °C), and rev-vdW-DF2 by 0.30 eV (59%). A second check judged r²SCAN+rVV10's mean errors by pass marks that we fixed beforehand. Its measurements are mostly of small molecules, and its desorptions mostly of weakly bound ones, near 200 K. The 55 free-energy barriers to desorption from metals were 22% off, mostly too high, which passes, but is no better than guessing one value for all (rev-vdW-DF2 was 30% off, mostly too low, and misses). Without Au and Ag r²SCAN+rVV10's error is 32%, which would miss. The 31 on bare oxides and graphite were 18% off, which passes (rev-vdW-DF2 was 29% off, and misses). The 20 prefactors of desorption were 1.5 decades off, mostly too high, which only just passes, but is no better than guessing one value for all. The 16 free-energy barriers to a first reaction on metals were 26% off, mostly too low, which misses (rev-vdW-DF2 was 26% off, mostly too low, and misses). The 14 free-energy barriers to a layer's decomposition on metals were 51% off, mostly too high, which misses, and is no better than guessing one value for all (rev-vdW-DF2 was 50% off, and misses). The worst was four times too high, in a perfect layer that left its fragments no free site, and 3 more layers gave no value. The 10 chances that a precursor reacts at a collision were 4.2 decades off, too high in 8, which misses, and is no better than guessing one value for all (rev-vdW-DF2 was 4.0 decades off, too high in 8, and misses). About half of those references are our estimates from the dose that saturates a face, whereas the calculation is for its best site. The 12 chances that H₂ or CH₄ reacts at a collision with a metal were 1.6 decades off, too high in 12, which passes (rev-vdW-DF2 was 1.0 decades off, too high in 10, and passes). The 43 full layers' densities were 27% off, which misses. On metals the outcome was right for 42 of 43 molecules that react on heating, and 18 of 27 that leave whole, which misses. Another 5 of its slowest cases hadn't ended. No rate was checked for a precursor of Mo, Ru or Hf, on a native oxide, or for any precursor on a layer. The Si₃N₄ slab isn't in its lowest form. The values here count from the slab as it was prepared, unless they say otherwise.", "definitions": "Energies are electronic ones, in eV, with no zero-point term. A binding energy, a top and a reaction energy count from the surface and the molecule apart, and are negative where they lie lower. A reaction's top is its highest saddle, or what stands in for one, and its products may lie higher still. Its barrier is that top above the whole molecule's bound state, as it's given. No barrier was searched between that state and the gas or a path's start, so the desorption barrier is taken as the binding's size. A reaction's values are those of the site where its path was followed, and its product may lie lower at another. A table of the fastest reaction's rates takes each method's own fastest at each temperature. But on a layer each reaction's way in from the gas was followed too, and gives the top where it's the harder step. A layer's loss counts from the intact layer, with any co-reactant apart. It's that of one of the better-held molecules, so a weaker one may go sooner, and the last ones later. A method that has no value for it is given r²SCAN+rVV10's in the fates. Those and the uptakes are a freshly dosed layer's, before any co-reactant. A star marks what is bound to the surface, and ·H a molecule or ligand that has taken up a hydrogen.", "rates": {"about": "Rates are by transition-state theory, from each named method's energies on r²SCAN+rVV10's structures, with a value for each temperature. The spread is the range of the methods' logarithms. rev-vdW-DF2 and optB88-vdW are close kin, so their agreement shows little. Gases are ideal, with their translation, rigid rotation, symmetry number and spin. Calculated vibrations are r²SCAN+rVV10's harmonic ones, of the whole molecule and of the surface's light atoms that it engages. A small imaginary one counts as real, and any under 50 cm⁻¹ is raised to that. Estimated vibrations come from a rule of ours, which turns a gas's rigid motions into soft vibrations and is fitted to calculated ones, so their prefactors are only typical ones. On 919 calculated states, most of them outside that fit, it misses the free energy's thermal part by 12% on average (about 13-fold in a rate at 280 °C), and by far more with bulky ligands, so it's shifted to match a like calculated state where there is one. For a bulky precursor that is bonded or reacting on an insulator's layer, that shift instead comes from fits of ours to how tightly its structure is held, made on about 4,000 calculated states. With each face left out in turn, they miss those states' thermal part by 5% on average (about threefold in a rate at 250 °C). They're less sure in the most crowded states, and at a top that is no saddle. On a conductor's layer the same fits are used, and are less sure, since they were made on insulators. They're corrected there by half of their mean miss on the clean face, for that precursor or else for others. Every site is taken to cover 0.2 nm², to match the calculated one, to ignore its neighbours and to trap each molecule that strikes it while it's empty. Desorption follows from that by detailed balance. “At once” marks a constant over kT/h, about 10¹³ s⁻¹, where this theory fails and no spread is given. A reaction's rate is how fast an unreacted site is converted for good, if that were its only reaction. A product can fall back until its by-product leaves, or until a further step uses it up, which is assumed to take a second. Only the time that a site spends unreacted is counted, so a rate can exceed that step's. A reaction with no barrier, whose product lies below the bound molecule, is taken straight from the gas, with no wait as that molecule, so its rate is an upper limit. A layer's group that leaves as a molecule counts as lost only once it's in the gas. An H atom that splits off an arriving molecule on a metal is assumed not to return. The rate includes the wait for a molecule, so it can't exceed the collisions, and methods that all reach that limit may still differ on the barrier. Tunnelling, other conformers and a weakly bound molecule's free gliding are left out, so the spread isn't the whole error. These are single steps on an ideal face, and not rates of growth.", "celsius": [150, 250, 350], "pressures_Pa": {"precursor": 10, "inhibitor": 100, "co-reactant": 100}}, "surfaces": {"W(110)": {"is": "bare W(110)", "work_function_eV": {"r²SCAN+rVV10": 4.99}}, "Si₃N₄": {"is": "amorphous Si₃N₄ with 4.3 NH₂ and 4.3 NH per nm²", "note": "This is one patch of 1.2 nm² of one glass, whose sites differ from each other and from other patches'. Its top has tetrahedra that share an edge, which may be unusually reactive.", "slab's_band_edges_from_the_vacuum_eV": {"r²SCAN+rVV10": {"highest_filled": -4.53, "lowest_empty": -0.76}, "HSE06-D3(BJ)": {"highest_filled": -5.15, "lowest_empty": -0.75}}}}, "precursor_on_the_clean_surfaces": {"W(110)": {"cell": "1.13 nm², 64 atoms before the gas, 3×3 k-points and 540 eV", "doubts": ["Some of these results are doubtful; see the notes after them."], "whole_molecule": {"held_by": "8 bonds between its C and the face's W, 4 bonds between its Mo and the face's W and 4 bonds between its O and the face's W", "shortest_distances_Å": {"its C to the face's W": 2.01, "its Mo to the face's W": 2.74, "its O to the face's W": 2.05}, "its_most_stretched_bond": "Mo–C, by 27%", "bader_charge_of_the_bound_molecule_e": -3.26, "binding_energy_eV": {"r²SCAN+rVV10": -5.52, "rev-vdW-DF2": -4.76, "optB88-vdW": -4.43, "spread": "1.09 eV (20%)"}, "vibrations": "calculated", "desorption": {"log10_prefactor_per_second_at_250_C": 19.9, "log10_rate_constant_per_second": {"r²SCAN+rVV10": [-46.4, -33.7, -25.1], "rev-vdW-DF2": [-37.3, -26.3, -18.9], "optB88-vdW": [-33.3, -23.1, -16.2], "spread": [13.1, 10.6, 8.9]}}}, "fastest_reaction_by_r²SCAN+rVV10_at_250_C": {"equation": "Mo(CO)₆ → Mo(CO)₅* + CO*", "doubts": ["Some of these results are doubtful; see the notes after them."], "sort": "scission of its Mo–CO bond", "lengths_at_its_top_Å": {"Mo–C, parting": 2.58}, "bader_charge_of_the_gas's_atoms_at_its_end_e": -3.26, "reaction_energy_eV": {"r²SCAN+rVV10": -6.22, "rev-vdW-DF2": -5.41, "optB88-vdW": -5.06, "spread": "1.16 eV (19%)"}, "vibrations": "calculated and estimated", "notes_on_the_results": {"doubts": ["A constrained structure stands in for its transition state, so its rate is rough.", "Its reaction energy is that of a lower form of the product, to which no way was calculated."]}}, "notes_on_the_results": {"doubts": ["The bound molecule has a bond far longer than in the gas (Mo–C, by 27%), so it's only loosely called whole."]}}, "Si₃N₄": {"whole_molecule": {"held_by": "1 hydrogen bond between its O and the face's H", "shortest_distances_Å": {"its O to the face's H": 2.25}, "bader_charge_of_the_bound_molecule_e": -0.04, "binding_energy_eV": {"r²SCAN+rVV10": -0.55, "rev-vdW-DF2": -0.41, "optB88-vdW": -0.62, "HSE06-D3(BJ)": -0.67, "ωB97M-V": -0.6, "spread": "0.26 eV (47%)"}, "vibrations": "calculated", "desorption": {"log10_prefactor_per_second_at_250_C": 16.8, "log10_rate_constant_per_second": {"r²SCAN+rVV10": [11.6, 12.6, "at once"], "rev-vdW-DF2": ["at once", "at once", "at once"], "optB88-vdW": [10.7, 11.9, 12.7], "HSE06-D3(BJ)": [10.1, 11.4, 12.3], "ωB97M-V": [10.9, 12.1, 12.8]}}}, "fastest_reaction_by_r²SCAN+rVV10_at_250_C": {"equation": "Mo(CO)₆ → Mo(CO)₅* + CO", "sort": "loss of its CO to the gas", "lengths_at_its_top_Å": {"Mo–C, parting": 2.66, "Mo–N, forming": 2.89}, "reaction_energy_with_the_by_product_in_the_gas_eV": {"r²SCAN+rVV10": -0.04, "rev-vdW-DF2": 0.04, "optB88-vdW": -0.15, "HSE06-D3(BJ)": -0.2, "ωB97M-V": -0.19, "spread": "0.24 eV"}, "desorption_barrier_of_the_by_product_eV": {"r²SCAN+rVV10": 0.32, "rev-vdW-DF2": 0.29, "optB88-vdW": 0.37, "HSE06-D3(BJ)": 0.35, "ωB97M-V": 0.32, "spread": "0.08 eV (25%)"}, "vibrations": "calculated", "log10_prefactor_per_second_at_250_C": 12.6}, "other_reactions": [{"equation": "Mo(CO)₆ → MoC₆O₆(NH₂)*, with what it took from the face in brackets", "doubts": ["Some of these results are doubtful; see the notes after them."], "r²SCAN+rVV10": {"reaction_energy_eV": -0.6}, "notes_on_the_results": {"doubts": ["Its reaction energy is that of a lower form of the product, to which no way was calculated."]}}]}}, "inhibitor_on_the_clean_surfaces": {"W(110)": {"cell": "1.13 nm², 64 atoms before the gas, 3×3 k-points and 510 eV", "whole_molecule": {"held_by": "10 bonds between its C and the face's W and 1 bond between its N and the face's W", "shortest_distances_Å": {"its C to the face's W": 2.19, "its N to the face's W": 2.28}, "its_most_stretched_bond": "C–C, by 6%", "bader_charge_of_the_bound_molecule_e": -1.12, "binding_energy_eV": {"r²SCAN+rVV10": -3.68, "rev-vdW-DF2": -3.2, "optB88-vdW": -2.91, "spread": "0.77 eV (21%)"}, "vibrations": "calculated", "desorption": {"log10_prefactor_per_second_at_250_C": 19.5, "log10_rate_constant_per_second": {"r²SCAN+rVV10": [-24.6, -16.1, -10.4], "rev-vdW-DF2": [-18.8, -11.5], "optB88-vdW": [-15.3, -8.7, -4.2]}}}, "fastest_reaction_by_r²SCAN+rVV10_at_250_C": {"equation": "aniline → NHPh* + H*, by N–H scission", "doubts": ["Some of these results are doubtful; see the notes after them."], "sort": "scission of its N–H bond", "lengths_at_its_top_Å": {"N–H, parting": 1.38}, "bader_charge_of_the_gas's_atoms_at_its_end_e": -1.82, "vibrations": "calculated", "log10_prefactor_per_second_at_250_C": 13.5, "notes_on_the_results": {"doubts": ["By r²SCAN+rVV10 at 250 °C its H could return within a second, so its rate holds only if that H is carried off.", "Its reaction energy is that of a lower form of the product, to which no way was calculated."]}}, "other_reactions": [{"equation": "aniline → C₆H₆N* + H*, by C–H scission"}]}, "Si₃N₄": {"whole_molecule": {"held_by": "1 hydrogen bond between its H and the face's N", "shortest_distances_Å": {"its H to the face's N": 2.11}, "bader_charge_of_the_bound_molecule_e": -0.02, "binding_energy_eV": {"r²SCAN+rVV10": -0.89, "rev-vdW-DF2": -0.82, "optB88-vdW": -0.97, "HSE06-D3(BJ)": -0.98, "ωB97M-V": -0.91, "spread": "0.16 eV (18%)"}, "vibrations": "calculated", "desorption": {"log10_prefactor_per_second_at_250_C": 17.1, "log10_rate_constant_per_second": {"r²SCAN+rVV10": [7.8, 9.6, 10.8], "rev-vdW-DF2": [8.7, 10.3, 11.4], "optB88-vdW": [6.8, 8.8, 10.1], "HSE06-D3(BJ)": [6.8, 8.8, 10.1], "ωB97M-V": [7.6, 9.4, 10.7], "spread": [1.9, 1.5, 1.3]}}}, "fastest_reaction_by_r²SCAN+rVV10_at_250_C": {"equation": "aniline → NHPh* + H*, by N–H scission, opening one of the face's Si–N bonds", "sort": "scission of its N–H bond", "lengths_at_its_top_Å": {"N–H, parting": 1.36, "N–Si, parting": 1.89, "H–N, forming": 1.26, "N–Si, forming": 2.05}, "bader_charge_of_the_gas's_atoms_at_its_end_e": -0.46, "vibrations": "calculated", "log10_prefactor_per_second_at_250_C": 11.9}, "other_reactions": [{"equation": "NH₂* + aniline → NHPh* + NH₃", "r²SCAN+rVV10": {"reaction_energy_with_the_by_product_in_the_gas_eV": -0.27}}]}}, "inhibitor_layers": {"W(110)": {"form": "a layer of C₆H₆N from aniline, held by N–W and C–W bonds (aniline → C₆H₆N* + ½ H₂)", "molecules_in_the_cell": 4, "molecules_per_nm2": 2.7, "height_Å": 3.5, "bonds_to_the_face": {"N–W": {"for_each_molecule": 2.0, "mean_Å": 2.21}, "C–W": {"for_each_molecule": 6.0, "mean_Å": 2.4}}, "share_of_the_face_hidden_from_above": 0.9, "widest_opening_from_above_Å": 1.9, "widest_opening_with_one_missing_Å": 4.2, "energy_of_adding_the_first_eV": {"r²SCAN+rVV10": -3.16, "rev-vdW-DF2": -2.84, "optB88-vdW": -2.62, "spread": "0.54 eV (17%)"}, "loss_by_H₂": {"equation": "C₆H₆N* + H₂ → aniline + H*", "doubts": ["Some of these results are doubtful; see the notes after them."], "note": "In r²SCAN+rVV10 its top is crossed far faster than this, and the rate is set by the escape of what leaves.", "reaction_energy_with_the_by_product_in_the_gas_eV": {"rev-vdW-DF2": 1.9, "optB88-vdW": 1.74}, "vibrations": "calculated", "notes_on_the_results": {"doubts": ["Its path passes through a minimum at -1.43 eV in r²SCAN+rVV10, and its rate includes the wait there, with another state's vibrations standing in for that minimum's.", "The layer is crowded, in that its weakest molecule gains 1.6 eV less than a lone one in r²SCAN+rVV10. Any one molecule's loss can relieve that, so a fast loss may only thin the layer."]}}}, "Si₃N₄": {"no_layer": "No layer was built, since by r²SCAN+rVV10 the whole molecule leaves within a second even at 100 °C, and no reaction that was found would leave a lasting product within an hour at 1 kPa and up to 400 °C."}}, "precursor_on_a_full_layer": {"W(110)": {"cell": "1.48 nm², with 136 atoms in the slab and its layer, 2×2 k-points and a cutoff of 540 eV", "not_searched": ["No attack on the inhibitor was searched, since none of the usual sorts suits it and this precursor."], "whole_molecule": {"held_by": "no bond or hydrogen bond, going by distances", "shortest_distances_Å": {"its O to an inhibitor's H": 2.49}, "height_of_its_Mo_above_the_undisturbed_layer's_highest_heavy_atom_Å": 1.6, "bader_charge_of_the_bound_molecule_e": -0.06, "binding_energy_eV": {"r²SCAN+rVV10": -0.63, "rev-vdW-DF2": -0.5, "optB88-vdW": -0.71, "spread": "0.21 eV (33%)"}, "vibrations": "estimated", "desorption": {"log10_prefactor_per_second_at_250_C": 16.4, "log10_rate_constant_per_second": {"r²SCAN+rVV10": [10.3, 11.5, 12.3], "rev-vdW-DF2": [11.8, 12.7, "at once"], "optB88-vdW": [9.3, 10.7, 11.6], "spread": [2.5, 2.0, null]}}}}}, "precursor_on_a_layer_with_one_molecule_missing": {"W(110)": {"cell": "1.48 nm², with 123 atoms in the slab and its layer, 2×2 k-points and a cutoff of 540 eV", "not_searched": ["No further reaction was searched, since in the learned potential the precursor reacts freely with the face itself."], "whole_molecule": {"held_by": "bonding of its O to the face's W", "shortest_distances_Å": {"its O to the face's W": 2.25}, "height_of_its_Mo_above_the_undisturbed_layer's_highest_heavy_atom_Å": 2.9, "bader_charge_of_the_bound_molecule_e": -0.28, "binding_energy_eV": {"r²SCAN+rVV10": -0.6, "rev-vdW-DF2": -0.47, "optB88-vdW": -0.66, "spread": "0.19 eV (32%)"}, "vibrations": "estimated", "desorption": {"log10_prefactor_per_second_at_250_C": 16.8, "log10_rate_constant_per_second": {"r²SCAN+rVV10": [10.0, 11.3, 12.2], "rev-vdW-DF2": [11.7, 12.7, "at once"], "optB88-vdW": [9.3, 10.8, 11.7], "spread": [2.4, 1.9, null]}}}, "fastest_reaction_by_r²SCAN+rVV10_at_250_C": {"equation": "Mo(CO)₆ → Mo(CO)₅* + CO*", "doubts": ["Some of these results are doubtful; see the notes after them."], "sort": "scission of its Mo–CO bond", "reaction_energy_eV": {"r²SCAN+rVV10": -4.47, "rev-vdW-DF2": -3.72, "optB88-vdW": -3.66, "spread": "0.81 eV (18%)"}, "vibrations": "estimated", "notes_on_the_results": {"doubts": ["No barrier was found on the path to its product, so its rate is an upper limit.", "That nothing hinders its way from the gas is the learned potential's finding alone.", "Other bonds changed too, or an inhibitor was pushed up, and the energies include that."]}}}}, "comparison": {"about": "These are calculated steps on ideal slabs, and no forecast of whether or where a film grows, even where the methods agree. A rule that we built on such steps called 22 of 50 published cases of selective deposition rightly (44%), where always saying “no selectivity” gets 25. What follows comes from the same states as the rates above. The precursor's uptake is how often an empty site gains it for at least a second. Where the bound molecule stays that long, every collision is assumed to count, less any that a calculated saddle before that state turns back. Otherwise it's the collisions times the chance of its likeliest reaction that leaves its central atom there. It has a range where a product can fall back or carry that atom off, or where the whole molecule, if it ignored its neighbours, would fill most sites but leaves within a second, as the further step that uses that state up takes a second or no time. Where r²SCAN+rVV10 has a by-product leave within that second, its calculated exit is the further step, and gives no range. By our own criterion the inhibitor stays where a lone molecule takes the layer's form within 100 s at 100 Pa, and then can't return to the gas within a second. A form that loses an H to a metal, or an acidic one to a bare metallic nitride's N or a metal's adsorbed O (whose hop to the metal is assumed), stays instead unless it's over 0.2 eV uphill in free energy, with that H adsorbed or gone as H₂ at 0.1 Pa, and always where we lack the H's energy. The layer is then taken to be complete, unless heat removes one of its molecules, or takes one over the top of a scission on a metal (other than a β hydrogen's), within a second, which may only thin it, and the precursor then has no rate. Nor has it where a form that wouldn't last crosses such a top, or loses one of two fragments other than H, sooner than it returns to the gas. Otherwise, where no form stays the surface is taken to be clean, though a few molecules may still break there, and where only another form does, whose layer wasn't calculated, the precursor has no rate. A layer is full by our own cut-off on what a further molecule gains, and a missing molecule's site is as it was before the inhibitor came. Further bonds, cross-links and reactions of a molecule's leftover ligands are left out, and only a few sorts of loss were searched. A form that has given off a by-product is assumed not to return, though on a hydroxylated oxide it might, by taking a neighbouring OH's proton.", "the_inhibitor's_fate": {"W(110)": {"note": "These leave out its decomposition, which has no calculated rate.", "r²SCAN+rVV10": ["stays unless it decomposes", "stays unless it decomposes", "stays unless it decomposes"], "rev-vdW-DF2": ["stays unless it decomposes", "stays unless it decomposes", "stays unless it decomposes"], "optB88-vdW": ["stays unless it decomposes", "stays unless it decomposes", "stays unless it decomposes"]}, "Si₃N₄": {"r²SCAN+rVV10": ["reacts too slowly to stay", "reacts too slowly to stay", "reacts too slowly to stay"], "rev-vdW-DF2": ["reacts too slowly to stay", "reacts too slowly to stay", "reacts too slowly to stay"], "optB88-vdW": ["reacts too slowly to stay", "reacts too slowly to stay", "reacts too slowly to stay"], "HSE06-D3(BJ)": ["reacts too slowly to stay", "reacts too slowly to stay", "reacts too slowly to stay"], "ωB97M-V": ["reacts too slowly to stay", "reacts too slowly to stay", "reacts too slowly to stay"]}}, "log10_of_the_precursor's_uptake_on_W(110)_over_that_on_Si₃N₄": {"without the inhibitor": {"r²SCAN+rVV10": [11.8, 10.3, 9.3], "rev-vdW-DF2": [13.2, 11.5, 10.3], "optB88-vdW": [10.4, 9.2, 8.4], "spread": [2.8, 2.3, 1.9]}}, "at_250_C": {"the inhibitor": "By r²SCAN+rVV10, on W(110) the inhibitor stays unless it decomposes, and on Si₃N₄ it reacts too slowly to stay. On W(110) no rate is given for the layer's loss by heat.", "without the inhibitor": "By r²SCAN+rVV10, on W(110) the precursor binds by 5.5 eV and stays, and is assumed to be taken up at every collision, which is an upper limit, as any barrier on its way in is left out. On W(110) its bound state already has a bond far longer than in the gas, and so is partly reacted. On Si₃N₄ the precursor is taken up by reacting (Mo(CO)₆ → Mo(CO)₅* + CO), at about 10^-6 s⁻¹. Its calculated uptake is at least tenfold faster on W(110) by all 3 methods."}}, "run_times": {"about": "Measured hours of all the calculations that this pair draws on, most of which other records share. A card is a GPU.", "programs": ["dft", "dft", "PET-MAD-S 1.6.0", "simple-dftd3 1.7"], "r²SCAN+rVV10": {"core_hours": 1072.08}, "rev-vdW-DF2": {"core_hours": 100.12}, "optB88-vdW": {"core_hours": 156.65}, "HSE06-D3(BJ)": {"core_hours": 0.14, "card_hours": 0.09}, "ωB97M-V": {"core_hours": 0.34, "card_hours": 0.16}, "searches, and other runs": {"core_hours": 369.5, "card_hours": 0.18}}}